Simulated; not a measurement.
{"formula": "CsAgNpS3", "space_group": "Cmcm", "property": "vacancy", "of": {"defect": "S vacancy", "site": ["S", "4c", 0, 0.9456, 0.25], "charge": 0}, "method": {"name": "r²SCAN+rVV10 supercell, relaxed in a fixed cell", "program": "dft", "known_error": "In 25 pure metals the vacancy's energy was 0.3 eV from the measured one on average and up to 1.1 eV off, and five vacancies other than O's in compounds with a gap were 0.2 to 1.1 eV too low; no alloy or metallic compound was checked, and of magnetic compounds only two oxides, whose O vacancies were 0.3 and 0.9 eV too high."}, "notes": ["It is in a ferromagnetic supercell of 60 atoms that repeats every 10.5 Å.", "In the compound the chemical potential of S is at most its element's, and wherever it is lower, the vacancy costs less by as much.", "Only the neutral defect was calculated, though in a crystal with a gap a charged one may cost less.", "An element's sites are numbered in the order in which the structure lists them.", "The values leave out spin–orbit coupling.", "The remaining notes are on the crystal's structure and ground state.", "A partly filled 5f shell has several states in r²SCAN, and a calculation can end in one that is up to 0.1 eV per atom above the lowest, with another gap and another ranking of the magnetic orders.", "The ground state's moments on neptunium are the spins alone, without the orbital moments that spin–orbit coupling brings. The real moments on neptunium, and their order, may be quite different, or they may vanish.", "r²SCAN puts the filled 5f levels of neptunium too high and the empty ones too low, so the real gap may be much wider than r²SCAN's.", "r²SCAN+rVV10 can choose the wrong magnetic order, or give one to a crystal that really has none."], "caution": "Some of these results are doubtful; see the notes after them.", "structure": {"cell": {"a": 4.102, "b": 15.105, "c": 10.474}, "sites": [["Cs", "4c", 0, 0.2589, 0.25], ["Ag", "4c", 0, 0.5447, 0.25], ["Np", "4a", 0, 0, 0], ["S", "4c", 0, 0.9456, 0.25], ["S", "8f", 0, 0.383, 0.5382]], "relaxed_in": "r²SCAN+rVV10", "starting_structure": "a measured one from the Crystallography Open Database"}, "values": {"formation_energy_with_its_atom_put_in_its_element_eV": 2.9, "the_same_with_no_atom_moved_eV": 3.19, "element_as": "orthorhombic S₈ (space group Fddd)", "change_of_net_moment_muB": 2.0}, "ground_state": {"method": "r²SCAN+rVV10", "program": "dft", "energy_above_hull_meV_per_atom": 0, "magnetic_order": "ferromagnetic", "kind_of_order_is_decided_in_this_method": false}, "notes_on_the_results": {"notes": ["Of the sites that DFT relaxed, the cheapest is S1.", "Relaxing moves the nearest atoms: 2 Ag by 0.21 Å outwards; 2 Np by 0.14 Å outwards.", "The crystal's gap in r²SCAN+rVV10 is 0.91 eV, and the vacancy leaves 7.0 electrons in it, about 0.4 eV above the valence band. Further filled levels lie up to about 0.2 eV above the valence band.", "A learned potential (PET-OMat) gave DFT its first guesses. It also pushed the atoms around this vacancy to look for other minima, and the lowest that it reached in that way led DFT to a higher form. Also relaxed: S2, 0.20 eV higher (its largest move is Np's 0.27 Å and its highest filled level lies about 0.6 eV above the valence band); S1 from a pushed guess, 0.28 eV higher (its largest move is Ag's 0.73 Å, its shortest new contact is Ag–Ag at 2.80 Å and its highest filled level lies about 0.3 eV above the valence band).", "The supercell may have ended in another state of the 5f electrons than the perfect crystal, which would shift this energy.", "The remaining notes are on the crystal's structure and ground state.", "The magnetic order is undecided, since the lowest states are too close to rank with confidence."]}, "run_times": {"this_property": ["The learned potential PET-OMat, relaxations of a supercell with a vacancy (59 atoms, 2 defect positions): 32 s on 16 vCPUs (Intel Xeon).", "r²SCAN+rVV10 relaxation in a fixed cell, 4 runs (8 k-points, spin-polarised): from 26 min (60 atoms, 5 steps) to 52 min (59 atoms, 5 steps) on 16 vCPUs (Intel Xeon), summing to 2.9 h.", "r²SCAN+rVV10 single point, 3 runs (spin-polarised): from 2.2 min (12 atoms, 120 k-points) to 20 min (59 atoms, 24 k-points) on 16 vCPUs, summing to 35 min.", "r²SCAN+rVV10 single point (12 atoms, 40 k-points, spin-polarised): 7.9 min on 4 vCPUs (Intel Xeon).", "r²SCAN+rVV10 single point (59 atoms, 8 k-points, spin-polarised): 37 min on 32 vCPUs (Intel Xeon).", "r²SCAN+rVV10 single point, with its SCF unconverged (59 atoms, 8 k-points, spin-polarised): 26 min on 16 vCPUs (Intel Xeon).", "Together these used 83 vCPU-hours.", "Its runs, timed or not, include those on the perfect crystal, but not any shared ones behind its element's energy."]}}